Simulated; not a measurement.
{"formula": "RuOF3", "space_group": "P2_12_12_1", "property": "electronic permittivity and Born charges", "method": {"name": "HSE06 perturbation theory, with the ions held, on the structure from r²SCAN, in its magnetic order", "program": "dft", "known_error": "In our tests of HSE06 on 15 magnetic insulators, beside four in which it gave no value or didn't finish, the electronic permittivity was typically 6% from the measured one, and no crystal's mean error was much over 10%, except in two compounds of Eu, whose values were 20 and 51% too high, but no tested crystal had a moment on a 4d or 5d metal."}, "notes": ["The indices and the reflectance, at normal incidence, hold well below the gap and above the vibrations, and the polarisability is by Clausius and Mossotti's relation. A single permittivity is a mean over directions, and the single index and the reflectance follow from the mean electronic permittivity. The principal indices are listed lowest first, and the birefringence is their spread.", "Tensors have x along a and y in the plane of a and b, and a Born tensor is that of the atom at its site's listed position, with a row for each direction of the field. An element's sites are numbered in the structure's order.", "The structure's stability wasn't tested in HSE06.", "The remaining notes are on the crystal's structure and ground state.", "r²SCAN can choose the wrong magnetic order, or give one to a crystal that really has none."], "caution": "Some of these results are doubtful; see the notes after them.", "values": {"electronic_permittivity": 6.3, "refractive_index": 2.51, "principal_refractive_indices": [1.932, 2.086, 3.291], "birefringence": 1.359, "reflectance_below_the_gap": 0.185, "electronic_polarisability_Å3_per_formula_unit": 9.19, "electronic_permittivity_tensor": [[3.73, 0, 0], [0, 10.8, 0], [0, 0, 4.35]], "born_charges_e": [{"site": "Ru", "mean": 6.27, "tensor": [[4.94, -0.09, 0.25], [-0.33, 8.62, 0.51], [-0.34, 0.21, 5.23]]}, {"site": "O", "mean": -2.6, "tensor": [[-0.84, 0.67, 0.43], [2.57, -5.7, -3.34], [0.54, -1.1, -1.27]]}, {"site": "F1", "mean": -0.91, "tensor": [[-1.84, 0.02, 0.8], [-0.26, -0.42, 0.25], [0.12, 0.02, -0.48]]}, {"site": "F2", "mean": -1.57, "tensor": [[-1.57, -0.54, -1.09], [-0.94, -0.96, -0.74], [-1.73, -0.85, -2.19]]}, {"site": "F3", "mean": -1.18, "tensor": [[-0.7, 0.49, -0.44], [0.58, -1.54, 0.76], [-0.51, 0.89, -1.3]]}]}, "structure": {"cell": {"a": 4.95, "b": 5.409, "c": 8.999}, "sites": [["Ru", "4a", 0.1444, 0.1319, 0.1419], ["O", "4a", 0.0161, 0.4042, 0.2432], ["F", "4a", 0.0351, 0.8699, 0.7439], ["F", "4a", 0.18, 0.6361, 0.4956], ["F", "4a", 0.2221, 0.1111, 0.5179]], "relaxed_in": "r²SCAN", "starting_structure": "a guess, made by putting other elements into another crystal's structure, and relaxing or resizing it with learned potentials"}, "ground_state": {"method": "r²SCAN", "program": "dft", "energy_above_hull_meV_per_atom": 0, "magnetic_order": "antiferromagnetic"}, "notes_on_the_results": {"notes": ["For one entry of the Born tensor of the site Ru, r²SCAN gives 6.25 e and HSE06 gives 8.62 e. So large a difference is rare in our runs, and either calculation's Born charges may be far off, as may any figure that rests on them.", "Where the gap without exact exchange is narrow or closed, as it is here, HSE06's electronic permittivity can be far off.", "The remaining notes are on the crystal's structure and ground state.", "Without a U, the gap in r²SCAN of a compound with moments on an open d shell can be several times too narrow.", "The ground state leaves out spin–orbit coupling, which is strong on Ru, and can change or remove the moments, and with them the order and any gap."]}, "run_times": {"this_property": ["HSE06 single point (20 atoms, 36 k-points, spin-polarised): 62 s on 16 vCPUs (AMD EPYC).", "HSE06 DFPT permittivity and Born charges with their ground state (20 atoms, 36 k-points, further k-points of its own for the field's response, spin-polarised): 11 min on 32 vCPUs (AMD EPYC).", "Together these used 6.3 vCPU-hours."]}}